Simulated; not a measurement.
{"formula": "TiPdPtGa", "space_group": "I-4m2", "property": "optical response and colour of a metal", "method": {"name": "r²SCAN", "program": "dft", "known_error": "In our tests on 21 metals, its reflectance near 633 nm missed the measured one by 4 percentage points in the median, but by 19 to 28 in copper, TiN and AuAl₂, and in an earlier test by 38 in VN."}, "notes": ["The spectrum is that of independent particles, without local fields or spin–orbit coupling. The free electrons' damping isn't calculated, but taken as 0.1 eV. The transitions between bands are smeared by 0.1 eV, and their lifetimes, which would smooth peaks and dips, are left out.", "A reflectance is a flat surface's at normal incidence, and the colour is that of its mirror reflection in daylight. They and ε are means over polarisations. The film is free-standing and has that mean ε, and the sunlight is AM1.5G. The sphere is far smaller than the wavelength, and a value for a range is a mean over photon energy.", "These are the figures of the magnetic order that is given, and can change much with that order. The plasma energy and colour can be far off if the moments are false.", "The lowest plasmon is taken as the first energy at which ε₁ rises through zero with an ε₂ under 2, or under 5 if that zero is sharp. The strongest peak of energy loss can lie far higher. Over 8 eV ε₁ often grazes zero, so the plasmon can be many eV wide, and another zero could have counted. Its energy hasn't been tested against measurement.", "The remaining notes are on the crystal's structure and ground state.", "r²SCAN can give a metal moments that are too large, or that the real one lacks, and can choose the wrong order."], "structure": {"cell": {"a": 4.025, "c": 7.368}, "sites": [["Ti", "2a", 0, 0, 0], ["Pd", "2c", 0, 0.5, 0.25], ["Pt", "2d", 0, 0.5, 0.75], ["Ga", "2b", 0, 0, 0.5]], "relaxed_in": "r²SCAN", "starting_structure": "a calculated one from the Alexandria database"}, "values": {"unscreened_plasma_energy_of_free_electrons_eV": 2.15, "least_unscreened_plasma_energy_over_polarisations_eV": 1.87, "polarisation_of_plasmon_and_onset": "across c", "lowest_plasmon_eV": 12.99, "interband_onset_eV": null, "reflectance_percent": {"450 nm": 49, "550 nm": 51, "633 nm": 51, "650 nm": 53}, "permittivity_at_633_nm": {"ε1": 4.7, "ε2": 21}, "interband_ε2": {"0.5 eV": 61, "0.75 eV": 53, "1 eV": 41, "1.25 eV": 31, "1.5 eV": 29, "2 eV": 20, "3 eV": 17, "5 eV": 10}, "colour_CIELAB": {"L*": 77, "a*": -1, "b*": 1, "C*": 2}, "sunlight_absorbed_by_an_opaque_piece_percent": 45, "daylight_through_a_10_nm_film_percent": 21, "width_of_hyperbolic_range_eV": 0.0, "absorption_of_a_small_sphere_in_water_um2_per_um3": {"400 to 700 nm": 12, "700 to 1350 nm": 4.2}, "mean_interband_ε2_from_800_to_2500_nm": 42}, "ground_state": {"method": "r²SCAN", "program": "dft", "energy_above_hull_meV_per_atom": 42, "magnetic_order": "ferromagnetic"}, "notes_on_the_results": {"notes": ["The free electrons' plasma energy is 2.15 eV (2.3 across c and 1.9 along c). The plasmon is given for light polarised across c, where the crystal conducts best. That polarisation's ε₁ first rises through zero at 0.23 eV, but with an ε₂ of 53 that is too damped to count as a plasmon. The lowest zero that is sharp, or has little loss, is the plasmon at 12.99 eV.", "Up to 8 eV, the mean ε₂ of the transitions between bands has a local peak of 60 at 0.5 eV. For light polarised across c, the ε₂ of the transitions between bands is already over 1 at 0.3 eV, the lowest energy that is looked at, so no onset is given. A clear window, in which it stays under 1 just above the plasmon, is looked for only where the plasmon lies under 5 eV.", "The absorption of a small sphere of it in water has no strong, clear peak between 0.5 and 5 eV, but rises to 53 μm² per μm³ by 5 eV. The sphere's plasmon needs ε₁ near −3.5 and a small ε₂.", "From 1.49 eV to 1.91 eV, ε₁ is negative for one polarisation and positive for another, and that is the widest of several such stretches. But to count as hyperbolic it has to be larger in size than ε₂ in both, and no such range is 0.05 eV wide. Within that stretch it comes nearest at 1.80 eV, where ε is 7.5 + 24i across c and −2.8 + 23i along c."]}, "run_times": {"this_property": ["r²SCAN single point with independent-particle optics (4 atoms, 3,456 k-points, 66 bands, k·p interpolation between the k-points, spin-polarised): 4.3 min on 4 vCPUs (Intel Xeon)."]}}